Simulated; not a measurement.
{"formula": "C18H6Br2N2O2", "space_group": "P2_1/c", "property": "spin–orbit splittings at the band edges", "method": {"name": "r²SCAN with spin–orbit coupling", "program": "dft", "known_error": "In our tests on 11 semiconductors with no atom heavier than tellurium, r²SCAN's split-off energies were typically 5% under the measured ones (in Carrier and Wei, arXiv:cond-mat/0403409), while its gaps are usually too narrow, and its spin splittings have had only one test against measurement (Sakano et al., arXiv:1205.3005)."}, "notes": ["The bands, and so the gap, were made self-consistent with spin–orbit coupling, with no atom moved.", "The crystal has an inversion, which with time reversal keeps every level twofold, so no band's spins are split.", "Coordinates of k are in the reciprocal axes of the conventional cell."], "caution": "The crystal's structure or ground state is in some doubt; see the notes after the results.", "structure": {"cell": {"a": 6.859, "b": 7.586, "c": 14.596, "beta": 114.59}, "sites": [["C", "4e", 0.0027, 0.0455, 0.4146], ["C", "4e", 0.0564, 0.1157, 0.3318], ["C", "4e", 0.1722, 0.0879, 0.5078], ["C", "4e", 0.2687, 0.2014, 0.3844], ["C", "4e", 0.3344, 0.6732, 0.4862], ["C", "4e", 0.3386, 0.1821, 0.4892], ["C", "4e", 0.3918, 0.2152, 0.8428], ["C", "4e", 0.4084, 0.654, 0.59], ["C", "4e", 0.4624, 0.7445, 0.9453], ["H", "4e", 0.1786, 0.6228, 0.4365], ["H", "4e", 0.3349, 0.1959, 0.7623], ["H", "4e", 0.4051, 0.7316, 0.8642], ["O", "4e", 0.0492, 0.6002, 0.2583], ["N", "4e", 0.1724, 0.0432, 0.5963], ["Br", "4e", 0.2328, 0.5395, 0.6434]], "relaxed_in": "r²SCAN+rVV10", "starting_structure": "a measured one from the Crystallography Open Database"}, "values": {"r²SCAN_gap_without_the_coupling_eV": 1.25, "r²SCAN_gap_with_the_coupling_eV": 1.25, "valence_top_at": "zone-boundary point k = (0.5, 0.5, −0.5)", "conduction_bottom_at": "zone-boundary point k = (0.5, 0, 0)", "valence_spin_splitting_meV": 0, "valence_spin_splitting_coefficient_α_eV_Å": 0, "conduction_spin_splitting_meV": 0, "conduction_spin_splitting_coefficient_α_eV_Å": 0}, "ground_state": {"method": "r²SCAN+rVV10", "program": "dft", "energy_above_hull_meV_per_atom": 332, "magnetic_order": "none"}, "notes_on_the_results": {"notes": ["Without the coupling, neither edge is a threefold level that lies clear of the other bands, so no split-off energy is given.", "The remaining notes are on the crystal's structure and ground state.", "In our tests on crystals of molecules, so narrow a gap in r²SCAN+rVV10 was typically 25 to 40% narrower than HSE06's, which may itself be too narrow."]}, "run_times": {"this_property": ["r²SCAN single point, 2 runs (60 atoms): 5 s (18 k-points) and 15 s (75 k-points) on 16 vCPUs (AMD EPYC).", "r²SCAN single point with band energies, 4 runs (60 atoms, 18 k-points): from 12 s (bands at 16 k-points) to 29 s (bands at 65 k-points) on 16 vCPUs (AMD EPYC), summing to 83 s.", "r²SCAN+SOC single point with band energies (60 atoms, 18 k-points, with a search for the band edges over many further k-points): 35 s on 16 vCPUs (AMD EPYC).", "Together these used 37 vCPU-minutes."]}}